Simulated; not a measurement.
{"formula": "MgScAlS4", "space_group": "Imma", "property": "Bader charges", "method": {"name": "r²SCAN, with Bader's analysis of the density", "program": "our DFT code", "known_error": "In our tests on over 100 crystals, our DFT code's and VASP's mean charges of an element differed by 0.01 e in the median, and by about 0.3 e at most, in perchlorates, where our DFT code's match a calculation with all the electrons."}, "notes": ["Sites are numbered by element in the order of the structure's list, and are given only where an element's atoms differ by 0.05 e or more.", "A Bader charge is not an oxidation state: in a salt it's usually smaller, and in an alloy it also counts how the atoms share the space.", "Our own script averages the atoms' charges, and gives any maximum of the density on a bond between two like atoms of a non-metal or metalloid to those atoms.", "The remaining notes are on the crystal's structure and ground state.", "The gap in r²SCAN is typically 20 to 30% too narrow, by our tests."], "structure": {"cell": {"a": 7.319, "b": 7.353, "c": 10.398}, "sites": [["Mg", "4c", 0.25, 0.25, 0.25], ["Sc", "4a", 0, 0, 0], ["Al", "4e", 0, 0.25, 0.6321], ["S", "8h", 0, 0.0058, 0.2465], ["S", "8i", 0.2475, 0.25, 0.0002]], "relaxed_in": "r²SCAN", "starting_structure": "a calculated one from the Alexandria database"}, "values": {"mean_charges_e": {"Mg": 1.71, "Sc": 1.9, "Al": 2.35, "S": -1.49}, "charges_of_unlike_sites_e": {"S1": -1.53, "S2": -1.45}, "mean_basin_volumes_Å3": {"Mg": 5.5, "Sc": 9.9, "Al": 5.5, "S": 29.7}}, "ground_state": {"method": "r²SCAN", "program": "our DFT code", "energy_above_hull_meV_per_atom": 30, "magnetic_order": "none"}, "run_times": {"this_property": ["Our DFT code, r²SCAN single point with Bader charges (14 atoms, 5×5×5 k-mesh): 17 s on 4 vCPUs (AMD EPYC)."]}}